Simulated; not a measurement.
{"series": "A molecule breaks one of a surface atom's bonds (the proton's relay: none; the surface: β-Si₃N₄(0001) with 6.0 OH and 6.0 NH per nm²; the site: 1; the bond: to *N (a back bond); the atom's end groups: (OH); the atom's bonds to the solid: 3)", "what_changes": "the etchant", "about": "These values are gathered from the members' own records, and the series may have further members that aren't given here. A pair of members is compared in the methods that have both. The methods disagree on it if two put it in opposite orders, each by more than any stated margin, and it's otherwise too close to tell if one is within that margin. Signs are counted likewise. A percentage is null where the mean size is within the margin. Agreement between methods doesn't show that they're right.", "quantities": [{"quantity": "the barrier from the lowest earlier minimum on the surface to the saddle, in eV", "methods_and_checks": [{"for": ["HCl"], "about": "Plane-wave PAW DFT on slabs in VASP 6.6.1, with no zero-point terms. A learned potential proposed the structures, r²SCAN+rVV10 converged them, and any other method is a single point on those. Where 17 saddles from the same search were set against experiments, mostly for small molecules on silicon and metals, r²SCAN+rVV10's energy from the gas was off by 0.38 eV on average (70% of their mean size), and too low in 16. Against seven measured activation energies of eliminations from silanes, halodisilanes and germanes in the gas, r²SCAN+rVV10 with zero-point terms was off by 0.18 eV on average (8%), and missed our mark on the changes between like reactions (0.28 eV off, or about 100% of their mean size). On those molecules ωB97M-V (7%) and CCSD(T) (5%) met our marks. The highest step of one atom's removal didn't predict the measured activation energies of eight whole etches of Si and SiO₂, and missed our mark. Three of those, all by halogens or their atoms, had a stage for which no path to a stable product was found, and the other five were off by 0.8 eV on average (about 80%). These checks, and any counts of repeated searches, are from calculations in our DFT code, another code. The quickest 26 of 28 steps that were searched afresh in both codes had the same sort of outcome, though in one a search found only a part of the path. Their r²SCAN+rVV10 barriers and other energies differed by a mean 0.018 eV (under 2%), and by at most 0.05 eV but for two reaction energies (0.13 and 0.28 eV), whose searches probably found different products. The other 2 weren't compared. RPBE has no dispersion term, so can put a state that dispersion binds, as it does a large adsorbed molecule, far too high. The methods' agreement is therefore also counted without it."}, {"for": ["HF", "H₂O"], "about": "Plane-wave PAW DFT on slabs in VASP 6.6.1, with no zero-point terms. A learned potential proposed the structures, r²SCAN+rVV10 converged them, and any other method is a single point on those. Where 17 saddles from the same search were set against experiments, mostly for small molecules on silicon and metals, r²SCAN+rVV10's energy from the gas was off by 0.38 eV on average (70% of their mean size), and too low in 16. Against seven measured activation energies of eliminations from silanes, halodisilanes and germanes in the gas, r²SCAN+rVV10 with zero-point terms was off by 0.18 eV on average (8%), and missed our mark on the changes between like reactions (0.28 eV off, or about 100% of their mean size). On those molecules ωB97M-V (7%) and CCSD(T) (5%) met our marks. The highest step of one atom's removal didn't predict the measured activation energies of eight whole etches of Si and SiO₂, and missed our mark. Three of those, all by halogens or their atoms, had a stage for which no path to a stable product was found, and the other five were off by 0.8 eV on average (about 80%). These checks, and any counts of repeated searches, are from calculations in our DFT code, another code. The quickest 26 of 28 steps that were searched afresh in both codes had the same sort of outcome, though in one a search found only a part of the path. Their r²SCAN+rVV10 barriers and other energies differed by a mean 0.018 eV (under 2%), and by at most 0.05 eV but for two reaction energies (0.13 and 0.28 eV), whose searches probably found different products. The other 2 weren't compared. RPBE has no dispersion term, so can put a state that dispersion binds, as it does a large adsorbed molecule, far too high. The methods' agreement is therefore also counted without it. A value “on a cluster” is a hybrid's on the slab, corrected to the named method on a cluster that is cut from it, and so isn't independent of that hybrid's."}], "members": [{"member": "HCl", "note": "Its own record lists a doubt. In its adsorbed state a proton is shared or has passed to a base. The barrier counts from intermediate 1, in which other bonds have already changed, and so is that of the way on from there. A proton is held on the way by the surface's own N and O, so the surface helps this path as a base or a relay would. The proton goes by way of an OH on the reacting atom itself, while a neighbouring NH holds that OH's own proton. The first intermediate is only the adsorbed ion pair. ", "r²SCAN+rVV10": 2.16, "HSE06-D3(BJ)": 2.19, "rev-vdW-DF2": 2.08, "RPBE": 2.02}, {"member": "HF", "note": "Its own record lists a doubt.", "r²SCAN+rVV10": 1.22, "CCSD(T) on a cluster": 1.36, "HSE06-D3(BJ)": 1.31, "rev-vdW-DF2": 1.17, "RPBE": 1.35, "ωB97M-V on a cluster": 1.28}, {"member": "H₂O", "note": "Its own record lists a doubt.", "r²SCAN+rVV10": 1.97, "CCSD(T) on a cluster": 2.1, "HSE06-D3(BJ)": 2.04, "rev-vdW-DF2": 1.9, "RPBE": 2.12, "ωB97M-V on a cluster": 2.07}], "agreement": {"margin": 0.03, "all methods but RPBE and CCSD(T) on a cluster and ωB97M-V on a cluster": {"on_each_member's_sign": {"agree": 3, "disagree": 0}, "on_each_pair's_order": {"agree": 3, "disagree": 0}}, "all methods": {"on_each_member's_sign": {"agree": 3, "disagree": 0}, "on_each_pair's_order": {"agree": 2, "disagree": 1}}, "HSE06-D3(BJ) against r²SCAN+rVV10": {"on_each_member's_sign": {"agree": 3, "disagree": 0}, "on_each_pair's_order": {"agree": 3, "disagree": 0}, "mean_difference": 0.0633, "mean_absolute_difference_as_percent_of_the_mean_size": 3.6, "mean_absolute_difference_in_changes_between_members_as_percent_of_their_mean_size": 6.4}, "rev-vdW-DF2 against r²SCAN+rVV10": {"on_each_member's_sign": {"agree": 3, "disagree": 0}, "on_each_pair's_order": {"agree": 3, "disagree": 0}, "mean_difference": -0.0667, "mean_absolute_difference_as_percent_of_the_mean_size": 3.7, "mean_absolute_difference_in_changes_between_members_as_percent_of_their_mean_size": 3.2}, "RPBE against r²SCAN+rVV10": {"on_each_member's_sign": {"agree": 3, "disagree": 0}, "on_each_pair's_order": {"agree": 2, "disagree": 1}, "mean_difference": 0.0467, "mean_absolute_difference_as_percent_of_the_mean_size": 7.9, "mean_absolute_difference_in_changes_between_members_as_percent_of_their_mean_size": 30.9}, "CCSD(T) on a cluster against r²SCAN+rVV10": {"on_each_member's_sign": {"agree": 2, "disagree": 0}, "on_each_pair's_order": {"agree": 1, "disagree": 0}, "mean_difference": 0.135, "mean_absolute_difference_as_percent_of_the_mean_size": 8.5, "mean_absolute_difference_in_changes_between_members_as_percent_of_their_mean_size": 1.3}, "ωB97M-V on a cluster against r²SCAN+rVV10": {"on_each_member's_sign": {"agree": 2, "disagree": 0}, "on_each_pair's_order": {"agree": 1, "disagree": 0}, "mean_difference": 0.08, "mean_absolute_difference_as_percent_of_the_mean_size": 5.0, "mean_absolute_difference_in_changes_between_members_as_percent_of_their_mean_size": 5.3}}}, {"quantity": "the largest rise on the whole way from the reactants to the products, any desorption included, in eV", "methods_and_checks": [{"for": ["HCl"], "about": "Plane-wave PAW DFT on slabs in VASP 6.6.1, with no zero-point terms. A learned potential proposed the structures, r²SCAN+rVV10 converged them, and any other method is a single point on those. Where 17 saddles from the same search were set against experiments, mostly for small molecules on silicon and metals, r²SCAN+rVV10's energy from the gas was off by 0.38 eV on average (70% of their mean size), and too low in 16. Against seven measured activation energies of eliminations from silanes, halodisilanes and germanes in the gas, r²SCAN+rVV10 with zero-point terms was off by 0.18 eV on average (8%), and missed our mark on the changes between like reactions (0.28 eV off, or about 100% of their mean size). On those molecules ωB97M-V (7%) and CCSD(T) (5%) met our marks. The highest step of one atom's removal didn't predict the measured activation energies of eight whole etches of Si and SiO₂, and missed our mark. Three of those, all by halogens or their atoms, had a stage for which no path to a stable product was found, and the other five were off by 0.8 eV on average (about 80%). These checks, and any counts of repeated searches, are from calculations in our DFT code, another code. The quickest 26 of 28 steps that were searched afresh in both codes had the same sort of outcome, though in one a search found only a part of the path. Their r²SCAN+rVV10 barriers and other energies differed by a mean 0.018 eV (under 2%), and by at most 0.05 eV but for two reaction energies (0.13 and 0.28 eV), whose searches probably found different products. The other 2 weren't compared. RPBE has no dispersion term, so can put a state that dispersion binds, as it does a large adsorbed molecule, far too high. The methods' agreement is therefore also counted without it."}, {"for": ["HF", "H₂O"], "about": "Plane-wave PAW DFT on slabs in VASP 6.6.1, with no zero-point terms. A learned potential proposed the structures, r²SCAN+rVV10 converged them, and any other method is a single point on those. Where 17 saddles from the same search were set against experiments, mostly for small molecules on silicon and metals, r²SCAN+rVV10's energy from the gas was off by 0.38 eV on average (70% of their mean size), and too low in 16. Against seven measured activation energies of eliminations from silanes, halodisilanes and germanes in the gas, r²SCAN+rVV10 with zero-point terms was off by 0.18 eV on average (8%), and missed our mark on the changes between like reactions (0.28 eV off, or about 100% of their mean size). On those molecules ωB97M-V (7%) and CCSD(T) (5%) met our marks. The highest step of one atom's removal didn't predict the measured activation energies of eight whole etches of Si and SiO₂, and missed our mark. Three of those, all by halogens or their atoms, had a stage for which no path to a stable product was found, and the other five were off by 0.8 eV on average (about 80%). These checks, and any counts of repeated searches, are from calculations in our DFT code, another code. The quickest 26 of 28 steps that were searched afresh in both codes had the same sort of outcome, though in one a search found only a part of the path. Their r²SCAN+rVV10 barriers and other energies differed by a mean 0.018 eV (under 2%), and by at most 0.05 eV but for two reaction energies (0.13 and 0.28 eV), whose searches probably found different products. The other 2 weren't compared. RPBE has no dispersion term, so can put a state that dispersion binds, as it does a large adsorbed molecule, far too high. The methods' agreement is therefore also counted without it. A value “on a cluster” is a hybrid's on the slab, corrected to the named method on a cluster that is cut from it, and so isn't independent of that hybrid's."}], "members": [{"member": "HCl", "note": "Its own record lists a doubt. In its adsorbed state a proton is shared or has passed to a base. A proton is held on the way by the surface's own N and O, so the surface helps this path as a base or a relay would. The proton goes by way of an OH on the reacting atom itself, while a neighbouring NH holds that OH's own proton. The first intermediate is only the adsorbed ion pair. ", "r²SCAN+rVV10": 2.16, "HSE06-D3(BJ)": 2.19, "rev-vdW-DF2": 2.08, "RPBE": 2.02}, {"member": "HF", "note": "Its own record lists a doubt.", "r²SCAN+rVV10": 1.22, "CCSD(T) on a cluster": 1.36, "HSE06-D3(BJ)": 1.31, "rev-vdW-DF2": 1.17, "RPBE": 1.35, "ωB97M-V on a cluster": 1.28}, {"member": "H₂O", "note": "Its own record lists a doubt.", "r²SCAN+rVV10": 1.97, "CCSD(T) on a cluster": 2.1, "HSE06-D3(BJ)": 2.04, "rev-vdW-DF2": 1.9, "RPBE": 2.12, "ωB97M-V on a cluster": 2.07}], "agreement": {"margin": 0.03, "all methods but RPBE and CCSD(T) on a cluster and ωB97M-V on a cluster": {"on_each_member's_sign": {"agree": 3, "disagree": 0}, "on_each_pair's_order": {"agree": 3, "disagree": 0}}, "all methods": {"on_each_member's_sign": {"agree": 3, "disagree": 0}, "on_each_pair's_order": {"agree": 2, "disagree": 1}}, "HSE06-D3(BJ) against r²SCAN+rVV10": {"on_each_member's_sign": {"agree": 3, "disagree": 0}, "on_each_pair's_order": {"agree": 3, "disagree": 0}, "mean_difference": 0.0633, "mean_absolute_difference_as_percent_of_the_mean_size": 3.6, "mean_absolute_difference_in_changes_between_members_as_percent_of_their_mean_size": 6.4}, "rev-vdW-DF2 against r²SCAN+rVV10": {"on_each_member's_sign": {"agree": 3, "disagree": 0}, "on_each_pair's_order": {"agree": 3, "disagree": 0}, "mean_difference": -0.0667, "mean_absolute_difference_as_percent_of_the_mean_size": 3.7, "mean_absolute_difference_in_changes_between_members_as_percent_of_their_mean_size": 3.2}, "RPBE against r²SCAN+rVV10": {"on_each_member's_sign": {"agree": 3, "disagree": 0}, "on_each_pair's_order": {"agree": 2, "disagree": 1}, "mean_difference": 0.0467, "mean_absolute_difference_as_percent_of_the_mean_size": 7.9, "mean_absolute_difference_in_changes_between_members_as_percent_of_their_mean_size": 30.9}, "CCSD(T) on a cluster against r²SCAN+rVV10": {"on_each_member's_sign": {"agree": 2, "disagree": 0}, "on_each_pair's_order": {"agree": 1, "disagree": 0}, "mean_difference": 0.135, "mean_absolute_difference_as_percent_of_the_mean_size": 8.5, "mean_absolute_difference_in_changes_between_members_as_percent_of_their_mean_size": 1.3}, "ωB97M-V on a cluster against r²SCAN+rVV10": {"on_each_member's_sign": {"agree": 2, "disagree": 0}, "on_each_pair's_order": {"agree": 1, "disagree": 0}, "mean_difference": 0.08, "mean_absolute_difference_as_percent_of_the_mean_size": 5.0, "mean_absolute_difference_in_changes_between_members_as_percent_of_their_mean_size": 5.3}}}, {"quantity": "the saddle's energy from the gas, in eV", "methods_and_checks": [{"for": ["HCl"], "about": "Plane-wave PAW DFT on slabs in VASP 6.6.1, with no zero-point terms. A learned potential proposed the structures, r²SCAN+rVV10 converged them, and any other method is a single point on those. Where 17 saddles from the same search were set against experiments, mostly for small molecules on silicon and metals, r²SCAN+rVV10's energy from the gas was off by 0.38 eV on average (70% of their mean size), and too low in 16. Against seven measured activation energies of eliminations from silanes, halodisilanes and germanes in the gas, r²SCAN+rVV10 with zero-point terms was off by 0.18 eV on average (8%), and missed our mark on the changes between like reactions (0.28 eV off, or about 100% of their mean size). On those molecules ωB97M-V (7%) and CCSD(T) (5%) met our marks. The highest step of one atom's removal didn't predict the measured activation energies of eight whole etches of Si and SiO₂, and missed our mark. Three of those, all by halogens or their atoms, had a stage for which no path to a stable product was found, and the other five were off by 0.8 eV on average (about 80%). These checks, and any counts of repeated searches, are from calculations in our DFT code, another code. The quickest 26 of 28 steps that were searched afresh in both codes had the same sort of outcome, though in one a search found only a part of the path. Their r²SCAN+rVV10 barriers and other energies differed by a mean 0.018 eV (under 2%), and by at most 0.05 eV but for two reaction energies (0.13 and 0.28 eV), whose searches probably found different products. The other 2 weren't compared. RPBE has no dispersion term, so can put a state that dispersion binds, as it does a large adsorbed molecule, far too high. The methods' agreement is therefore also counted without it."}, {"for": ["HF", "H₂O"], "about": "Plane-wave PAW DFT on slabs in VASP 6.6.1, with no zero-point terms. A learned potential proposed the structures, r²SCAN+rVV10 converged them, and any other method is a single point on those. Where 17 saddles from the same search were set against experiments, mostly for small molecules on silicon and metals, r²SCAN+rVV10's energy from the gas was off by 0.38 eV on average (70% of their mean size), and too low in 16. Against seven measured activation energies of eliminations from silanes, halodisilanes and germanes in the gas, r²SCAN+rVV10 with zero-point terms was off by 0.18 eV on average (8%), and missed our mark on the changes between like reactions (0.28 eV off, or about 100% of their mean size). On those molecules ωB97M-V (7%) and CCSD(T) (5%) met our marks. The highest step of one atom's removal didn't predict the measured activation energies of eight whole etches of Si and SiO₂, and missed our mark. Three of those, all by halogens or their atoms, had a stage for which no path to a stable product was found, and the other five were off by 0.8 eV on average (about 80%). These checks, and any counts of repeated searches, are from calculations in our DFT code, another code. The quickest 26 of 28 steps that were searched afresh in both codes had the same sort of outcome, though in one a search found only a part of the path. Their r²SCAN+rVV10 barriers and other energies differed by a mean 0.018 eV (under 2%), and by at most 0.05 eV but for two reaction energies (0.13 and 0.28 eV), whose searches probably found different products. The other 2 weren't compared. RPBE has no dispersion term, so can put a state that dispersion binds, as it does a large adsorbed molecule, far too high. The methods' agreement is therefore also counted without it. A value “on a cluster” is a hybrid's on the slab, corrected to the named method on a cluster that is cut from it, and so isn't independent of that hybrid's."}], "members": [{"member": "HCl", "note": "Its own record lists a doubt. In its adsorbed state a proton is shared or has passed to a base. A proton is held on the way by the surface's own N and O, so the surface helps this path as a base or a relay would. The proton goes by way of an OH on the reacting atom itself, while a neighbouring NH holds that OH's own proton. The first intermediate is only the adsorbed ion pair. ", "r²SCAN+rVV10": 1.6, "HSE06-D3(BJ)": 1.67, "rev-vdW-DF2": 1.61, "RPBE": 2.0}, {"member": "HF", "note": "Its own record lists a doubt.", "r²SCAN+rVV10": 0.67, "CCSD(T) on a cluster": 0.94, "HSE06-D3(BJ)": 0.84, "rev-vdW-DF2": 0.69, "RPBE": 1.12, "ωB97M-V on a cluster": 0.82}, {"member": "H₂O", "note": "Its own record lists a doubt.", "r²SCAN+rVV10": 1.33, "CCSD(T) on a cluster": 1.55, "HSE06-D3(BJ)": 1.46, "rev-vdW-DF2": 1.32, "RPBE": 1.89, "ωB97M-V on a cluster": 1.5}], "agreement": {"margin": 0.03, "all methods but RPBE and CCSD(T) on a cluster and ωB97M-V on a cluster": {"on_each_member's_sign": {"agree": 3, "disagree": 0}, "on_each_pair's_order": {"agree": 3, "disagree": 0}}, "all methods": {"on_each_member's_sign": {"agree": 3, "disagree": 0}, "on_each_pair's_order": {"agree": 3, "disagree": 0}}, "HSE06-D3(BJ) against r²SCAN+rVV10": {"on_each_member's_sign": {"agree": 3, "disagree": 0}, "on_each_pair's_order": {"agree": 3, "disagree": 0}, "mean_difference": 0.123, "mean_absolute_difference_as_percent_of_the_mean_size": 10.3, "mean_absolute_difference_in_changes_between_members_as_percent_of_their_mean_size": 10.8}, "rev-vdW-DF2 against r²SCAN+rVV10": {"on_each_member's_sign": {"agree": 3, "disagree": 0}, "on_each_pair's_order": {"agree": 3, "disagree": 0}, "mean_difference": 0.00667, "mean_absolute_difference_as_percent_of_the_mean_size": 1.1, "mean_absolute_difference_in_changes_between_members_as_percent_of_their_mean_size": 3.2}, "RPBE against r²SCAN+rVV10": {"on_each_member's_sign": {"agree": 3, "disagree": 0}, "on_each_pair's_order": {"agree": 3, "disagree": 0}, "mean_difference": 0.47, "mean_absolute_difference_as_percent_of_the_mean_size": 39.2, "mean_absolute_difference_in_changes_between_members_as_percent_of_their_mean_size": 17.2}, "CCSD(T) on a cluster against r²SCAN+rVV10": {"on_each_member's_sign": {"agree": 2, "disagree": 0}, "on_each_pair's_order": {"agree": 1, "disagree": 0}, "mean_difference": 0.245, "mean_absolute_difference_as_percent_of_the_mean_size": 24.5, "mean_absolute_difference_in_changes_between_members_as_percent_of_their_mean_size": 7.6}, "ωB97M-V on a cluster against r²SCAN+rVV10": {"on_each_member's_sign": {"agree": 2, "disagree": 0}, "on_each_pair's_order": {"agree": 1, "disagree": 0}, "mean_difference": 0.16, "mean_absolute_difference_as_percent_of_the_mean_size": 16.0, "mean_absolute_difference_in_changes_between_members_as_percent_of_their_mean_size": 3.0}}}, {"quantity": "the adsorption energy, in eV", "methods_and_checks": [{"for": ["HCl"], "about": "Plane-wave PAW DFT on slabs in VASP 6.6.1, with no zero-point terms. A learned potential proposed the structures, r²SCAN+rVV10 converged them, and any other method is a single point on those. Where 17 saddles from the same search were set against experiments, mostly for small molecules on silicon and metals, r²SCAN+rVV10's energy from the gas was off by 0.38 eV on average (70% of their mean size), and too low in 16. Against seven measured activation energies of eliminations from silanes, halodisilanes and germanes in the gas, r²SCAN+rVV10 with zero-point terms was off by 0.18 eV on average (8%), and missed our mark on the changes between like reactions (0.28 eV off, or about 100% of their mean size). On those molecules ωB97M-V (7%) and CCSD(T) (5%) met our marks. The highest step of one atom's removal didn't predict the measured activation energies of eight whole etches of Si and SiO₂, and missed our mark. Three of those, all by halogens or their atoms, had a stage for which no path to a stable product was found, and the other five were off by 0.8 eV on average (about 80%). These checks, and any counts of repeated searches, are from calculations in our DFT code, another code. The quickest 26 of 28 steps that were searched afresh in both codes had the same sort of outcome, though in one a search found only a part of the path. Their r²SCAN+rVV10 barriers and other energies differed by a mean 0.018 eV (under 2%), and by at most 0.05 eV but for two reaction energies (0.13 and 0.28 eV), whose searches probably found different products. The other 2 weren't compared. RPBE has no dispersion term, so can put a state that dispersion binds, as it does a large adsorbed molecule, far too high. The methods' agreement is therefore also counted without it."}, {"for": ["HF", "H₂O"], "about": "Plane-wave PAW DFT on slabs in VASP 6.6.1, with no zero-point terms. A learned potential proposed the structures, r²SCAN+rVV10 converged them, and any other method is a single point on those. Where 17 saddles from the same search were set against experiments, mostly for small molecules on silicon and metals, r²SCAN+rVV10's energy from the gas was off by 0.38 eV on average (70% of their mean size), and too low in 16. Against seven measured activation energies of eliminations from silanes, halodisilanes and germanes in the gas, r²SCAN+rVV10 with zero-point terms was off by 0.18 eV on average (8%), and missed our mark on the changes between like reactions (0.28 eV off, or about 100% of their mean size). On those molecules ωB97M-V (7%) and CCSD(T) (5%) met our marks. The highest step of one atom's removal didn't predict the measured activation energies of eight whole etches of Si and SiO₂, and missed our mark. Three of those, all by halogens or their atoms, had a stage for which no path to a stable product was found, and the other five were off by 0.8 eV on average (about 80%). These checks, and any counts of repeated searches, are from calculations in our DFT code, another code. The quickest 26 of 28 steps that were searched afresh in both codes had the same sort of outcome, though in one a search found only a part of the path. Their r²SCAN+rVV10 barriers and other energies differed by a mean 0.018 eV (under 2%), and by at most 0.05 eV but for two reaction energies (0.13 and 0.28 eV), whose searches probably found different products. The other 2 weren't compared. RPBE has no dispersion term, so can put a state that dispersion binds, as it does a large adsorbed molecule, far too high. The methods' agreement is therefore also counted without it. A value “on a cluster” is a hybrid's on the slab, corrected to the named method on a cluster that is cut from it, and so isn't independent of that hybrid's."}], "members": [{"member": "HCl", "note": "Its own record lists a doubt. In its adsorbed state a proton is shared or has passed to a base.", "r²SCAN+rVV10": -0.56, "HSE06-D3(BJ)": -0.52, "rev-vdW-DF2": -0.47, "RPBE": 0.02}, {"member": "HF", "note": "Its own record lists a doubt.", "r²SCAN+rVV10": -0.55, "CCSD(T) on a cluster": -0.42, "HSE06-D3(BJ)": -0.47, "rev-vdW-DF2": -0.48, "RPBE": -0.23, "ωB97M-V on a cluster": -0.46}, {"member": "H₂O", "note": "Its own record lists a doubt.", "r²SCAN+rVV10": -0.64, "CCSD(T) on a cluster": -0.55, "HSE06-D3(BJ)": -0.58, "rev-vdW-DF2": -0.58, "RPBE": -0.23, "ωB97M-V on a cluster": -0.57}], "agreement": {"margin": 0.03, "all methods but RPBE and CCSD(T) on a cluster and ωB97M-V on a cluster": {"on_each_member's_sign": {"agree": 3, "disagree": 0}, "on_each_pair's_order": {"agree": 2, "disagree": 0, "too_close_to_tell": 1}}, "all methods": {"on_each_member's_sign": {"agree": 2, "disagree": 0, "too_close_to_tell": 1}, "on_each_pair's_order": {"agree": 1, "disagree": 1, "too_close_to_tell": 1}}, "HSE06-D3(BJ) against r²SCAN+rVV10": {"on_each_member's_sign": {"agree": 3, "disagree": 0}, "on_each_pair's_order": {"agree": 2, "disagree": 0, "too_close_to_tell": 1}, "mean_difference": 0.06, "mean_absolute_difference_as_percent_of_the_mean_size": 10.3, "mean_absolute_difference_in_changes_between_members_as_percent_of_their_mean_size": 44.4}, "rev-vdW-DF2 against r²SCAN+rVV10": {"on_each_member's_sign": {"agree": 3, "disagree": 0}, "on_each_pair's_order": {"agree": 2, "disagree": 0, "too_close_to_tell": 1}, "mean_difference": 0.0733, "mean_absolute_difference_as_percent_of_the_mean_size": 12.6, "mean_absolute_difference_in_changes_between_members_as_percent_of_their_mean_size": 33.3}, "RPBE against r²SCAN+rVV10": {"on_each_member's_sign": {"agree": 2, "disagree": 0, "too_close_to_tell": 1}, "on_each_pair's_order": {"agree": 1, "disagree": 0, "too_close_to_tell": 2}, "mean_difference": 0.437, "mean_absolute_difference_as_percent_of_the_mean_size": 74.9, "mean_absolute_difference_in_changes_between_members_as_percent_of_their_mean_size": 288.9}, "CCSD(T) on a cluster against r²SCAN+rVV10": {"on_each_member's_sign": {"agree": 2, "disagree": 0}, "on_each_pair's_order": {"agree": 1, "disagree": 0}, "mean_difference": 0.11, "mean_absolute_difference_as_percent_of_the_mean_size": 18.5, "mean_absolute_difference_in_changes_between_members_as_percent_of_their_mean_size": 44.4}, "ωB97M-V on a cluster against r²SCAN+rVV10": {"on_each_member's_sign": {"agree": 2, "disagree": 0}, "on_each_pair's_order": {"agree": 1, "disagree": 0}, "mean_difference": 0.08, "mean_absolute_difference_as_percent_of_the_mean_size": 13.4, "mean_absolute_difference_in_changes_between_members_as_percent_of_their_mean_size": 22.2}}}, {"quantity": "the reaction energy, in eV", "methods_and_checks": [{"for": ["HCl"], "about": "Plane-wave PAW DFT on slabs in VASP 6.6.1, with no zero-point terms. A learned potential proposed the structures, r²SCAN+rVV10 converged them, and any other method is a single point on those. Where 17 saddles from the same search were set against experiments, mostly for small molecules on silicon and metals, r²SCAN+rVV10's energy from the gas was off by 0.38 eV on average (70% of their mean size), and too low in 16. Against seven measured activation energies of eliminations from silanes, halodisilanes and germanes in the gas, r²SCAN+rVV10 with zero-point terms was off by 0.18 eV on average (8%), and missed our mark on the changes between like reactions (0.28 eV off, or about 100% of their mean size). On those molecules ωB97M-V (7%) and CCSD(T) (5%) met our marks. The highest step of one atom's removal didn't predict the measured activation energies of eight whole etches of Si and SiO₂, and missed our mark. Three of those, all by halogens or their atoms, had a stage for which no path to a stable product was found, and the other five were off by 0.8 eV on average (about 80%). These checks, and any counts of repeated searches, are from calculations in our DFT code, another code. The quickest 26 of 28 steps that were searched afresh in both codes had the same sort of outcome, though in one a search found only a part of the path. Their r²SCAN+rVV10 barriers and other energies differed by a mean 0.018 eV (under 2%), and by at most 0.05 eV but for two reaction energies (0.13 and 0.28 eV), whose searches probably found different products. The other 2 weren't compared. RPBE has no dispersion term, so can put a state that dispersion binds, as it does a large adsorbed molecule, far too high. The methods' agreement is therefore also counted without it."}, {"for": ["HF", "H₂O"], "about": "Plane-wave PAW DFT on slabs in VASP 6.6.1, with no zero-point terms. A learned potential proposed the structures, r²SCAN+rVV10 converged them, and any other method is a single point on those. Where 17 saddles from the same search were set against experiments, mostly for small molecules on silicon and metals, r²SCAN+rVV10's energy from the gas was off by 0.38 eV on average (70% of their mean size), and too low in 16. Against seven measured activation energies of eliminations from silanes, halodisilanes and germanes in the gas, r²SCAN+rVV10 with zero-point terms was off by 0.18 eV on average (8%), and missed our mark on the changes between like reactions (0.28 eV off, or about 100% of their mean size). On those molecules ωB97M-V (7%) and CCSD(T) (5%) met our marks. The highest step of one atom's removal didn't predict the measured activation energies of eight whole etches of Si and SiO₂, and missed our mark. Three of those, all by halogens or their atoms, had a stage for which no path to a stable product was found, and the other five were off by 0.8 eV on average (about 80%). These checks, and any counts of repeated searches, are from calculations in our DFT code, another code. The quickest 26 of 28 steps that were searched afresh in both codes had the same sort of outcome, though in one a search found only a part of the path. Their r²SCAN+rVV10 barriers and other energies differed by a mean 0.018 eV (under 2%), and by at most 0.05 eV but for two reaction energies (0.13 and 0.28 eV), whose searches probably found different products. The other 2 weren't compared. RPBE has no dispersion term, so can put a state that dispersion binds, as it does a large adsorbed molecule, far too high. The methods' agreement is therefore also counted without it. A value “on a cluster” is a hybrid's on the slab, corrected to the named method on a cluster that is cut from it, and so isn't independent of that hybrid's."}], "members": [{"member": "HCl", "note": "Its own record lists a doubt. In its adsorbed state a proton is shared or has passed to a base. It's to the lowest product found. The path's own is +0.42 eV in r²SCAN+rVV10. ", "r²SCAN+rVV10": 0.25, "HSE06-D3(BJ)": 0.32, "rev-vdW-DF2": 0.31, "RPBE": 0.66}, {"member": "HF", "note": "Its own record lists a doubt. It's to the lowest product found, which is at another bond or site than the path. The path's own is -0.15 eV in r²SCAN+rVV10.", "r²SCAN+rVV10": -0.35, "HSE06-D3(BJ)": -0.16, "rev-vdW-DF2": -0.19, "RPBE": 0.01}, {"member": "H₂O", "note": "Its own record lists a doubt. It's to the lowest product found, which is at another bond or site than the path. The path's own is +0.49 eV in r²SCAN+rVV10.", "r²SCAN+rVV10": -0.04, "HSE06-D3(BJ)": 0.11, "rev-vdW-DF2": 0.07, "RPBE": 0.43}], "agreement": {"margin": 0.03, "all methods but RPBE": {"on_each_member's_sign": {"agree": 2, "disagree": 1}, "on_each_pair's_order": {"agree": 3, "disagree": 0}}, "all methods": {"on_each_member's_sign": {"agree": 1, "disagree": 1, "too_close_to_tell": 1}, "on_each_pair's_order": {"agree": 3, "disagree": 0}}, "HSE06-D3(BJ) against r²SCAN+rVV10": {"on_each_member's_sign": {"agree": 2, "disagree": 1}, "on_each_pair's_order": {"agree": 3, "disagree": 0}, "mean_difference": 0.137, "mean_absolute_difference_as_percent_of_the_mean_size": 64.1, "mean_absolute_difference_in_changes_between_members_as_percent_of_their_mean_size": 20.0}, "rev-vdW-DF2 against r²SCAN+rVV10": {"on_each_member's_sign": {"agree": 2, "disagree": 1}, "on_each_pair's_order": {"agree": 3, "disagree": 0}, "mean_difference": 0.11, "mean_absolute_difference_as_percent_of_the_mean_size": 51.6, "mean_absolute_difference_in_changes_between_members_as_percent_of_their_mean_size": 16.7}, "RPBE against r²SCAN+rVV10": {"on_each_member's_sign": {"agree": 1, "disagree": 1, "too_close_to_tell": 1}, "on_each_pair's_order": {"agree": 3, "disagree": 0}, "mean_difference": 0.413, "mean_absolute_difference_as_percent_of_the_mean_size": 193.8, "mean_absolute_difference_in_changes_between_members_as_percent_of_their_mean_size": 18.3}}}]}